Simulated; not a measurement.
{"formula": "HgZn2Se3", "space_group": "Cc", "property": "point defect", "of": {"defect": "N on Se's site", "site": ["Se", "4a", 0.1379, 0.2629, 0.8726]}, "method": {"name": "r²SCAN+rVV10 supercell at one k-point, searched from several starting structures in PBEsol, corrected for its size, and set against HSE06's band edges", "program": "VASP 6.6.1, with our DFT code for the band edges and the permittivity, and pydefect 0.10.1 for the correction", "known_error": "Twenty-four acceptors' levels were 0.26 eV from measured ones on average, and mostly too deep; formation energies were 0.5 eV off for Schottky and Frenkel pairs, nearly all in halides, and a like calculation of neutral oxygen vacancies was 0.8 eV off."}, "notes": ["N₂ is taken as no richer than at 1000 K and 1 bar, and all else is at 0 K.", "Only the nearest neighbours are listed, so longer bonds may be left out.", "The remaining notes are on the crystal's structure and ground state.", "Without spin–orbit coupling, a narrow gap in r²SCAN+rVV10 of a compound of Sb, Te, Hg or Tl can be too wide as well as too narrow.", "With spin–orbit coupling a gap in r²SCAN+rVV10 is usually too narrow, so it needn't be nearer the real one than the gap without."], "structure": {"cell": {"a": 7.094, "b": 12.335, "c": 7.073, "beta": 109.09}, "sites": [["Hg", "4a", 0, 0.0873, 0], ["Zn", "4a", 0.0025, 0.417, 0.0037], ["Zn", "4a", 0.0034, 0.2545, 0.5056], ["Se", "4a", 0.1055, 0.4184, 0.3698], ["Se", "4a", 0.1379, 0.2629, 0.8726], ["Se", "4a", 0.1405, 0.0947, 0.3961]], "relaxed_in": "r²SCAN+rVV10", "starting_structure": "a calculated one from the Alexandria database"}, "values": {"host_band_gap_eV": 1.44, "stable_charges": [0, -1], "transition_levels": [{"charges": "0/-1", "above_valence_band_eV": 0.04, "below_conduction_band_eV": 1.4, "kind": "shallow acceptor"}], "formation_energy_with_fermi_level_at_valence_band_top_eV": {"+1": 4.5, "0": 3.83, "-1": 3.86}, "formation_energy_with_fermi_level_in_mid_gap_eV": 3.15, "growth_for_these_energies": {"favours_the_defect": "most", "chemical_potentials_from_elements_at_0_K_eV": {"N": -1.03, "Se": -0.51}, "in_equilibrium_with": ["the phases into which the crystal would decompose, in its place", "elemental Hg", "N₂ gas at 1000 K and 1 bar", "solid HgSe from the Materials Project"]}}, "ground_state": {"method": "r²SCAN+rVV10", "program": "our DFT code", "energy_above_hull_meV_per_atom": 15, "magnetic_order": "none"}, "notes_on_the_results": {"notes": ["Charges from +1 to −1 were calculated, in a supercell of 48 atoms whose images lie 10.8 Å apart. There, at one mean-value k-point, away from Γ, VASP relaxed twelve defect structures with PBEsol, and then, with r²SCAN+rVV10, the best at each charge that the defect held. A relaxation stops, often at its first step in the second functional, once it is predicted to gain under 4 meV more in the first or 8 meV in the second, and that gain is counted. One that runs out of steps may have up to 50 meV left. The size correction (after Kumagai and Oba) uses a static permittivity of 12.6 to 13.4 by axis. Of three sites it is on the one that is lowest at a charge of −1, by 0.02 and 0.11 eV in PBEsol. Its other charges were started only there, and on another site its levels may differ.", "Aligned by the mean electrostatic potential, HSE06's valence-band top lies 0.29 eV below r²SCAN+rVV10's, and its conduction-band bottom 0.28 eV above r²SCAN+rVV10's, whose gap is 0.87 eV with the supercell's settings. These values leave out spin–orbit coupling, which narrows the ground state's gap by 0.11 eV. Unless it is said below, a deep level stays put while those edges move, so its depth changes by that edge's shift.", "The level (0/−1) is shallow: no deeper state of its hole was found by a search that began in PBEsol, and a hydrogen-like model with a calculated band mass of 0.45 free-electron masses binds it by roughly 0.037 eV. No positive state was found to be stable in the gap (though the crossing (+1/−1) lies only 0.32 eV inside the valence band).", "At a charge of −1, it has 3 Zn at 1.97 Å and 1 Hg at 2.21 Å, where Se had 3 Zn at 2.45 Å and 1 Hg at 2.65 Å.", "At a charge of +1 it or the atoms near it can rearrange, but the best such structure that was found misses being stable by 0.68 eV where it comes nearest: it has 1 Se at 2.00 Å and 3 Zn at 2.02 Å, where Se had 3 Zn at 2.45 Å and 1 Hg at 2.65 Å (of which 1 Hg is now 4.06 Å away), and lies 0.9 Å off the site, and one Se atom has moved 1.1 Å towards the defect's site.", "These energies put the crystal 15 meV per atom above its competing phases of other formulas, which is within the functional's error, so it is taken as level with them, which narrows the chemical potentials' range or fixes them."]}, "run_times": {"this_property": ["Our DFT code, r²SCAN single point, 2 runs (12 atoms): 14 s (36 k-points) and 34 s (135 k-points) on 4 vCPUs (AMD EPYC).", "Our DFT code, r²SCAN single point with band energies (12 atoms, 100 k-points, bands at 150 k-points): 22 s on 16 vCPUs (AMD EPYC).", "Our DFT code, r²SCAN single point with band energies, 2 runs (12 atoms): 22 s (4×4×4 k-mesh, bands at 4 k-points) and 26 s (100 k-points, bands at 5 k-points) on 4 vCPUs (AMD EPYC).", "Our DFT code, HSE06 single point (12 atoms, 4×4×4 k-mesh): 2.6 min on 16 vCPUs (AMD EPYC).", "Our DFT code, r²SCAN DFPT Γ-point phonons, permittivity and Born charges with their ground state (12 atoms, 100 k-points, further k-points of its own for the field's response): 3.1 min on 16 vCPUs (AMD EPYC).", "pydefect, finite-size charge corrections, 11 runs: 2 to 3 s each on 4 vCPUs, summing to 26 s.", "Its runs, timed or not, include those on the perfect crystal, and any on an element, but not those behind its hull of competing phases."]}}